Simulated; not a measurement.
{"formula": "Ca2Cu4AgGe3", "space_group": "P-4m2", "property": "electric field gradients and quadrupole couplings", "method": {"name": "r²SCAN", "program": "dft", "known_error": "In our tests on 74 crystals, 83 quadrupole couplings of various elements lay typically 10% from the measured ones, and within 25% four times in five, though small ones can be far off."}, "notes": ["The gradients are for atoms at rest. Vzz is the tensor's principal value of largest size. A coupling is the size of eQVzz/h, for the isotope's tabulated quadrupole moment Q (Stone, IAEA, INDC(NDS)-0833, 2021). A site's number counts its element's sites in the structure's order."], "caution": "Some of these results are doubtful; see the notes after them.", "values": {"sites": {"Ca": {"Vzz_1e21_V_per_m2": 0.82, "asymmetry": 0.18, "isotope": "43Ca", "quadrupole_coupling_size_MHz": 0.804, "highest_NQR_line_MHz": 0.172}, "Cu1": {"Vzz_1e21_V_per_m2": 0.17, "asymmetry": 0.0, "Vzz_axis": "along c", "isotope": "63Cu", "quadrupole_coupling_size_MHz": 0.92, "highest_NQR_line_MHz": 0.46}, "Cu2": {"Vzz_1e21_V_per_m2": 0.72, "asymmetry": 0.0, "Vzz_axis": "along c", "isotope": "63Cu", "quadrupole_coupling_size_MHz": 3.84, "highest_NQR_line_MHz": 1.92}, "Cu3": {"Vzz_1e21_V_per_m2": 2.3, "asymmetry": 0.44, "Vzz_axis": "at right angles to c", "isotope": "63Cu", "quadrupole_coupling_size_MHz": 12.2, "highest_NQR_line_MHz": 6.32}, "Ag": {"Vzz_1e21_V_per_m2": 8.05, "asymmetry": 0.0}, "Ge1": {"Vzz_1e21_V_per_m2": -3.16, "asymmetry": 0.0, "isotope": "73Ge", "quadrupole_coupling_size_MHz": 15.0, "highest_NQR_line_MHz": 2.49}, "Ge2": {"Vzz_1e21_V_per_m2": -0.72, "asymmetry": 0.86, "isotope": "73Ge", "quadrupole_coupling_size_MHz": 3.4, "highest_NQR_line_MHz": 0.532}}}, "structure": {"cell": {"a": 4.169, "c": 10.124}, "sites": [["Ca", "2g", 0, 0.5, 0.2415], ["Cu", "1a", 0, 0, 0], ["Cu", "1b", 0.5, 0.5, 0], ["Cu", "2g", 0, 0.5, 0.639], ["Ag", "1c", 0.5, 0.5, 0.5], ["Ge", "1d", 0, 0, 0.5], ["Ge", "2g", 0, 0.5, 0.8718]], "relaxed_in": "r²SCAN", "starting_structure": "a calculated one from the Alexandria database"}, "ground_state": {"method": "r²SCAN", "program": "dft", "energy_above_hull_meV_per_atom": 52, "magnetic_order": "none"}, "notes_on_the_results": {"notes": ["By Löwdin's projections, Cu1's d orbitals hold 9.70 electrons, and dxy + dx²−y² − (dxz + dyz)/2 − dz² is 0.00, with z along the axis of Vzz; Cu2's d orbitals hold 9.70 electrons, and dxy + dx²−y² − (dxz + dyz)/2 − dz² is +0.01, with z along the axis of Vzz; Cu3's d orbitals hold 9.73 electrons, and dxy + dx²−y² − (dxz + dyz)/2 − dz² is −0.05, with z along the axis of Vzz. These counts move charge from anions to cations, so they compare only between sites with like neighbours, and to about 0.03 electron. A positive imbalance makes Vzz more positive, but uneven p orbitals, which aren't counted, often outweigh it.", "At Ca, Ag, Ge1 and Ge2, a coarser mesh of k-points may change the gradient by up to a quarter, or by 0.04 × 10²¹ V/m² where it is small.", "Where the asymmetry is near 1, Vzz's sign and axis say little."]}, "run_times": {"this_property": ["r²SCAN single point with electric field gradients (10 atoms, 2,250 k-points): 32 s on 16 vCPUs (AMD EPYC).", "r²SCAN single point with electric field gradients (10 atoms, 1,024 k-points): 93 s on 4 vCPUs (AMD EPYC).", "r²SCAN single point (10 atoms, 486 k-points): 72 s on 4 vCPUs (AMD EPYC).", "Together these used 20 vCPU-minutes."]}}